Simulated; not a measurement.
{"material": "amorphous Si₃N₄", "defect": "Eu in place of Si", "method": "These results are calculated by density functional theory, in the hybrid HSE06 unless a key names another functional. The film is modelled by 6 periodic cells, with no surface, which were chosen from 32 for a low energy, a wide gap and few dangling bonds. First learned NEP potentials quenched them from the melt at about 20 K/ps and a chosen density, with springs against gas molecules, and the learned PET-MAD-S 1.6 annealed those. r²SCAN then aged each by keeping whichever of over 100 local disturbances lowered it, and r²SCAN+rVV10 relaxed it to zero stress. Plain r²SCAN then relaxed its atoms once more. Each site is a random Si atom of a cell. The film only relaxes about the defect, and isn't melted or annealed with it, so an impurity that was there during growth may be bonded otherwise. Our plane-wave PAW DFT code relaxed each charge at fixed volume and spin, first in r²SCAN (500 eV) from distorted starts and from the neighbouring charges' structures, and then in HSE06 (450 eV) from the best of those, at Γ. Spin–orbit coupling and zero-point motion are left out. Charged cells have Kumagai and Oba's correction, and vertical levels that of Gake et al., both in our own code, with the film's dielectric constants from perturbation theory in r²SCAN, at Γ in one to three of its cells.", "known_error": "In our tests, mostly on vacancies, H and main-group guests in oxides and nitrides, a site's thermodynamic level in HSE06 moved by 0.05 eV in VASP at the same structures (root mean square), by 0.2 in a cell four times as large, and by 0.2 with 60% more starts, which moved a mean of six sites by 0.1. Most hardly moved, and a few by 1 eV or more. Those starts moved HSE06's vertical levels by 0.4 eV, and formation energies in both HSE06 and r²SCAN by 0.2, apart from two sites in Si₃N₄. Where we compared them, HSE06's gaps of such cells lay from about 1.5 eV under measured ones (SiO₂ and AlN) to about 1 over (Nb₂O₅), so whether a level near an edge is in a real film's gap isn't settled.", "check_against_measurements": "We found no measured level of an identified defect in an amorphous nitride. In HSE06, eleven vertical levels in amorphous oxides were 0.9 eV from measured absorption, photoemission and detrapping energies (root mean square), which misses our bar of 0.6, though an absorption also has the attraction that these leave out. The error in a change was 1.2 eV, against 2.1 for predicting none. HSE06's thermodynamic levels in two silicate glasses failed against redox potentials in melts: under 80% of pairs were in order, and changes were worse than predicting none. A melt compensates each charge and these cells don't, and the errors follow the defect's charge, by about 1 eV for each unit.", "warnings": ["Where a relaxed state has an unpaired hole on the film's anions, its spin was only tried parallel to the 4f shell's."], "definitions": "A level is the Fermi level at which two relaxed charges are equal in energy, whatever barrier lies between them. A vertical level keeps the atoms of its first charge, and has no attraction between electron and hole. Each method's edges are its own highest filled and lowest empty levels of the same cell with nothing added. They can be tail states, and they and the film's own traps can lie on the miscoordinated atoms that a fast quench leaves. U is the level at which a charge gains an electron less that at which it loses one. It is given only at sites where every carrier is on or beside the defect, and the spin on the Eu changes in both steps with no bond between anions made or broken, so its mean needn't be the difference of the mean levels. A carrier counts as spread if under about half of it lies in a sphere of 15 atoms' volume. So small a cell can't hold a shallow, hydrogen-like state. A state with no unpaired electron is spin-restricted. Each method has its own state of each charge, which is the lowest that it found, except that one with a spread carrier has to be 0.7 eV lower to count, and one with a carrier trapped elsewhere 0.5 eV. Charges that weren't tried can be lower, as the film itself can trap further carriers. A bond is any contact within 0.45 Å of the covalent radii's sum that no third atom bridges at over 80°. Formation energies have the Fermi level at the method's own valence edge, and exchange atoms with distorted bcc Eu and Si. They leave out what the glass itself gained, where undoing the defect shows a gain. If the Eu held all the change, its formal valence would be the charge plus 4.", "charges_tried": ["0", "−1", "−2"], "sites": 6, "levels": [{"charges": "0/−1", "above_valence_edge_in_hse06_ev": {"mean": 0.79, "standard_deviation": 0.36, "sites": 6}, "below_conduction_edge_in_hse06_ev": {"mean": 3.42, "standard_deviation": 0.39, "sites": 6}, "above_valence_edge_by_site_in_hse06_ev": [0.77, 0.66, 0.88, 1.43, 0.62, 0.37], "above_valence_edge_where_all_carriers_are_on_or_beside_the_defect_in_hse06_ev": {"mean": 0.8, "standard_deviation": 0.45, "sites": 4}, "above_valence_edge_in_r2scan_ev": {"mean": 0.26, "standard_deviation": 0.35, "sites": 6}, "notes_on_hse06": ["At 4 of the 6 sites the spin changes on the atoms beside the Eu, and hardly on the Eu itself.", "At 2 of the 6 sites a carrier lies mainly on the film's atoms beyond the defect's first neighbours at charge 0, in a trap that the film has anyway or that the defect made."]}, {"charges": "−1/−2", "above_valence_edge_in_hse06_ev": {"mean": 2.98, "standard_deviation": 0.66, "sites": 6}, "below_conduction_edge_in_hse06_ev": {"mean": 1.23, "standard_deviation": 0.59, "sites": 6}, "above_valence_edge_by_site_in_hse06_ev": [3.73, 3.19, 3.45, 2.44, 1.96, 3.13], "above_valence_edge_where_all_carriers_are_on_or_beside_the_defect_in_hse06_ev": {"mean": 3.09, "standard_deviation": 0.67, "sites": 5}, "above_valence_edge_in_r2scan_ev": {"mean": 2.17, "standard_deviation": 0.52, "sites": 6}, "notes_on_hse06": ["At 1 of the 6 sites a carrier lies mainly on the film's atoms beyond the defect's first neighbours at charge −2, in a trap that the film has anyway or that the defect made."]}], "vertical_levels": [{"from_charge": "0", "to_charge": "−1", "above_valence_edge_in_hse06_ev": {"mean": 1.9, "standard_deviation": 0.4, "sites": 4}, "below_conduction_edge_in_hse06_ev": {"mean": 2.34, "standard_deviation": 0.5, "sites": 4}, "above_valence_edge_by_site_in_hse06_ev": [1.79, 1.71, null, 2.49, null, 1.61], "notes_on_hse06": ["At 2 of the 6 sites there is no value, as a carrier lay away from the defect, the orbital nearest the gap wasn't the defect's, the changed state wasn't found on it, or a calculation failed. The mean leaves such sites out."]}, {"from_charge": "−1", "to_charge": "0", "above_valence_edge_in_hse06_ev": {"mean": 0.57, "sites": 1}, "below_conduction_edge_in_hse06_ev": {"mean": 3.57, "sites": 1}, "above_valence_edge_by_site_in_hse06_ev": [null, null, null, 0.57, null, null], "notes_on_hse06": ["At 5 of the 6 sites there is no value, as a carrier lay away from the defect, the orbital nearest the gap wasn't the defect's, the changed state wasn't found on it, or a calculation failed. The mean leaves such sites out."]}, {"from_charge": "−1", "to_charge": "−2", "above_valence_edge_in_hse06_ev": {"mean": 3.86, "standard_deviation": 0.61, "sites": 6}, "below_conduction_edge_in_hse06_ev": {"mean": 0.35, "standard_deviation": 0.56, "sites": 6}, "above_valence_edge_by_site_in_hse06_ev": [4.39, 3.91, 4.18, 4.17, 2.69, 3.8], "notes_on_hse06": ["At 1 of the 6 sites it lies within the conduction band."]}, {"from_charge": "−2", "to_charge": "−1", "above_valence_edge_in_hse06_ev": {"mean": 2.33, "standard_deviation": 0.66, "sites": 5}, "below_conduction_edge_in_hse06_ev": {"mean": 1.89, "standard_deviation": 0.6, "sites": 5}, "above_valence_edge_by_site_in_hse06_ev": [2.98, 2.4, 2.64, null, 1.24, 2.41], "notes_on_hse06": ["At 1 of the 6 sites there is no value, as a carrier lay away from the defect, the orbital nearest the gap wasn't the defect's, the changed state wasn't found on it, or a calculation failed. The mean leaves such sites out."]}], "states_in_hse06": [{"charge": "0", "sites_by_where_its_carriers_lie": {"on or beside the defect": 4, "some trapped elsewhere in the film": 2}, "sites_where_it_is_the_lowest_of_the_charges_tried_somewhere_in_the_gap": 6, "sites_by_unpaired_electrons": {"7": 6}, "sites_by_element_with_most_spin": {"Eu": 6}, "the_guests_spin_and_bonds_are_of": "the 4 of these sites with no carrier elsewhere", "spin_on_the_added_Eu_where_the_state_has_unpaired_electrons": {"mean": 6.04, "standard_deviation": 0.02, "sites": 4}, "bonds_of_the_added_Eu": {"N": {"mean_number": 7.0, "mean_length_angstrom": 2.52}}, "formation_energy_in_r2scan_ev": {"mean": 2.67, "standard_deviation": 1.04, "sites": 6}}, {"charge": "−1", "sites_by_where_its_carriers_lie": {"on or beside the defect": 6}, "sites_where_it_is_the_lowest_of_the_charges_tried_somewhere_in_the_gap": 6, "sites_by_unpaired_electrons": {"6": 6}, "sites_by_element_with_most_spin": {"Eu": 6}, "spin_on_the_added_Eu_where_the_state_has_unpaired_electrons": {"mean": 6.05, "standard_deviation": 0.02, "sites": 6}, "bonds_of_the_added_Eu": {"N": {"mean_number": 6.2, "mean_length_angstrom": 2.46}}, "formation_energy_in_r2scan_ev": {"mean": 2.92, "standard_deviation": 0.94, "sites": 6}}, {"charge": "−2", "sites_by_where_its_carriers_lie": {"on or beside the defect": 5, "some trapped elsewhere in the film": 1}, "sites_where_it_is_the_lowest_of_the_charges_tried_somewhere_in_the_gap": 6, "sites_by_unpaired_electrons": {"7": 6}, "sites_by_element_with_most_spin": {"Eu": 6}, "the_guests_spin_and_bonds_are_of": "the 5 of these sites with no carrier elsewhere", "spin_on_the_added_Eu_where_the_state_has_unpaired_electrons": {"mean": 6.86, "standard_deviation": 0.03, "sites": 5}, "bonds_of_the_added_Eu": {"N": {"mean_number": 6.4, "mean_length_angstrom": 2.56}}, "formation_energy_in_r2scan_ev": {"mean": 5.09, "standard_deviation": 1.26, "sites": 6}}], "film": {"cells": 6, "atoms_in_a_cell": {"N": 64, "Si": 48}, "atoms_of_all_its_cells_by_number_of_bonds_in_r2scan": {"N": {"2": 9, "3": 355, "4": 20}, "Si": {"4": 277, "5": 11}}, "density_in_r2scan_rvv10_g_per_cm3": 3.07, "static_dielectric_constant_in_r2scan": 8.51, "electronic_dielectric_constant_in_r2scan": 4.21, "gap_in_hse06_ev": 4.21, "gap_in_r2scan_ev": 3.29, "cells_found_to_trap_one_hole_stably_with_nothing_added_in_hse06": "6 of 6", "level_of_that_hole_above_valence_edge_in_hse06_ev": {"mean": 0.37, "standard_deviation": 0.08, "sites": 6}, "cells_found_to_trap_one_electron_stably_with_nothing_added_in_hse06": "6 of 6", "level_of_that_electron_above_valence_edge_in_hse06_ev": {"mean": 3.05, "standard_deviation": 0.23, "sites": 6}}, "run_times": ["a batch of r²SCAN relaxations in our DFT code, 86 runs (112 atoms): 10 to 557 s each on 16 vCPUs (AMD EPYC).", "a batch of HSE06 relaxations in our DFT code, 31 runs (112 atoms): 22 to 717 s each on 16 vCPUs (AMD EPYC).", "a batch of HSE06 single points in our DFT code, 6 runs (112 atoms): 125 to 292 s each on 16 vCPUs (AMD EPYC)."]}